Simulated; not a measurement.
{"formula": "KSnAs", "space_group": "P6_3mc", "property": "effective masses", "method": {"name": "r²SCAN+rVV10 without spin–orbit coupling or phonons, as the bare bands' conductivity masses, averaged over each edge's carriers at 300 K", "program": "The DFT code and BoltzTraP2 26.3.1", "known_error": "In our tests against HSE06 with spin–orbit coupling, r²SCAN's mean masses were 8% off for the electrons of 12 semiconductors and 13% off for the holes of nine, which were mostly too light."}, "notes": ["A carrier's mass is the harmonic mean over directions.", "The distance to the next band is the least at one k-point, among the states within 0.1 eV of the edge.", "Spin–orbit coupling on its heavy atoms can change the masses markedly.", "Coordinates of k are in the reciprocal axes of the conventional cell."], "caution": "The crystal's structure or ground state is in some doubt; see the notes after the results.", "values": {"electron_mass_mₑ": 0.12, "electron_masses_by_direction_mₑ": {"in the ab plane": 0.11, "along c": 0.17}, "electron_density_of_states_mass_mₑ": 0.12, "effective_density_of_conduction_states_at_300_K_per_cm3": 1e+18, "conduction_bottom_at": "Γ", "distance_to_the_next_conduction_band_eV": 0.57, "hole_mass_mₑ": 0.41, "hole_masses_by_direction_mₑ": {"in the ab plane": 1.8, "along c": 0.16}, "hole_density_of_states_mass_mₑ": 1.2, "effective_density_of_valence_states_at_300_K_per_cm3": 3.5e+19, "valence_top_at": "near k = (0.05, 0, 0)", "distance_to_the_next_valence_band_eV": 0.68}, "structure": {"cell": {"a": 4.115, "c": 12.682}, "sites": [["K", "2b", "1/3", "2/3", 0], ["Sn", "2a", 0, 0, 0.2181], ["As", "2b", "1/3", "2/3", 0.3221]], "relaxed_in": "r²SCAN+rVV10", "starting_structure": "a measured one from the Crystallography Open Database"}, "ground_state": {"method": "r²SCAN+rVV10", "program": "dft", "energy_above_hull_meV_per_atom": 0, "magnetic_order": "none"}, "notes_on_the_results": {"notes": ["The remaining notes are on the crystal's structure and ground state.", "At its size, the gap in r²SCAN+rVV10 is typically 20 to 40% too narrow, by our tests, and can be under half the real one."]}, "run_times": {"this_property": ["r²SCAN+rVV10 single point with band energies, 3 runs (6 atoms, 192 k-points): from 8 s (bands at 1 k-point) to 17 s (bands at 83 k-points) on 4 vCPUs (AMD EPYC), summing to 39 s.", "r²SCAN+rVV10 single point with band energies, 4 runs (6 atoms, 192 k-points): from 8 s (bands at 125 k-points) to 24 s (bands at 320 k-points) on 16 vCPUs, summing to 54 s.", "BoltzTraP2, band interpolation and Boltzmann transport (6 atoms, 2 bands, 348 irreducible k-points): 25 s on 4 vCPUs (AMD EPYC).", "Together these used 19 vCPU-minutes."]}}